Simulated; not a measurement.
{"formula": "C14H12N6O6Zn", "space_group": "P2_1/c", "property": "orbital make-up of the electronic states", "method": {"name": "r²SCAN+rVV10, with Löwdin's projections of the states", "program": "our DFT code", "known_error": "In our tests on 61 crystals, our DFT code and VASP agreed within 0.05 eV on a centre and 1 point on a share nine times in ten, but another choice of orbitals often changes a share by 10 to 60% of itself, and typically moves a centre by 0.1 eV, or by 0.3 for an early metal's d and 0.7 for a metal's p."}, "notes": ["Our DFT code projects the states on free atoms' orbitals, made orthogonal by Löwdin's method, and our own script averages over energy, so counts and shares are approximate.", "A shell's centre is the mean energy of the middle 80% of its filled states, over all its element's atoms, and its marks are the means around their 10% and 90% points. Its count includes its share of the bonds, so a formally empty shell has one too.", "What a shell has below the lowest energy that is counted, as in the 2s bands of N, O and F, is left out, so its count can be short.", "In our tests against measurement (in arXiv:1505.05245 and arXiv:2007.11150), r²SCAN put the d states of Zn and Cd 1.6 to 3.2 eV too high.", "Energies are from the valence-band top, and states are counted down to −12 eV, or −17 for Zn 3d. A shell may have gaps between its marks, so its centre is a mean and needn't be a level. Weight in a distant band can pull a mark far out, and the centre too.", "The shares of the highest filled and the lowest empty state are means over any states that are degenerate with them. Those within 0.3 eV can differ, since a flatter band nearby can outweigh that state.", "The rest of the states lies in shells that aren't named, such as most elements' outer s, or in no orbital, as between the atoms. Most metals' empty p shells aren't projected on, so their neighbours' counts and shares take in part of that weight.", "The remaining notes are on the crystal's structure and ground state.", "In a crystal of molecules, the gap in r²SCAN+rVV10 was typically 35 to 45% narrower than by G₀W₀ in our tests."], "values": {"filled_shells": {"Zn 3d": {"electrons_per_atom": 10.0, "centre_eV": -4.66, "lower_mark_eV": -6.1, "upper_mark_eV": -2.6}, "C 2p": {"electrons_per_atom": 2.3, "centre_eV": -5.57, "lower_mark_eV": -9.4, "upper_mark_eV": -2.0}, "O 2p": {"electrons_per_atom": 4.9, "centre_eV": -4.0, "lower_mark_eV": -8.0, "upper_mark_eV": -1.0}, "N 2p": {"electrons_per_atom": 3.3, "centre_eV": -4.88, "lower_mark_eV": -9.7, "upper_mark_eV": -0.8}, "H 1s": {"electrons_per_atom": 0.5, "centre_eV": -6.92, "lower_mark_eV": -9.5, "upper_mark_eV": -4.0}}, "shares_within_0.3_eV_of_the_valence_band_top_percent": {"N 2p": 42, "O 2p": 40, "C 2p": 15, "the rest": 2}, "shares_within_0.3_eV_of_the_conduction_band_bottom_percent": {"C 2p": 65, "N 2p": 26, "O 2p": 5, "the rest": 4}, "shares_of_the_highest_filled_state_percent": {"N 2p": 47, "O 2p": 37, "C 2p": 14, "the rest": 2}, "shares_of_the_lowest_empty_state_percent": {"C 2p": 65, "N 2p": 25, "O 2p": 5, "H 1s": 1, "the rest": 5}}, "structure": {"cell": {"a": 12.736, "b": 5.283, "c": 10.57, "beta": 99.91}, "sites": [["Zn", "2a", 0, 0, 0], ["C", "4e", 0.1856, 0.2447, 0.9446], ["C", "4e", 0.1915, 0.7046, 0.157], ["C", "4e", 0.2259, 0.0465, 0.036], ["C", "4e", 0.3001, 0.6635, 0.2004], ["C", "4e", 0.3354, 0.0223, 0.0777], ["C", "4e", 0.3731, 0.6753, 0.6608], ["C", "4e", 0.4061, 0.2102, 0.0369], ["O", "4e", -0.0066, 0.2404, 0.654], ["O", "4e", 0.0828, 0.2352, 0.4062], ["O", "4e", 0.4972, 0.7251, 0.4183], ["N", "4e", 0.155, 0.6093, 0.5769], ["N", "4e", 0.251, 0.1001, 0.4007], ["N", "4e", 0.3574, 0.1252, 0.447], ["H", "4e", 0.0313, 0.2385, 0.7431], ["H", "4e", 0.0398, 0.574, 0.8663], ["H", "4e", 0.1322, 0.5837, 0.1881], ["H", "4e", 0.3257, 0.509, 0.2658], ["H", "4e", 0.4041, -0.0205, 0.4233], ["H", "4e", 0.4578, 0.6974, 0.6938]], "relaxed_in": "r²SCAN+rVV10", "starting_structure": "a measured one from the Crystallography Open Database"}, "ground_state": {"method": "r²SCAN+rVV10", "program": "our DFT code", "energy_above_hull_meV_per_atom": 199, "magnetic_order": "none"}, "run_times": {"this_property": ["Our DFT code, r²SCAN+rVV10 single point with density of states (78 atoms, 45 k-points, 330-point k-mesh for the density of states): 3.0 min on 16 vCPUs (Intel Xeon)."]}}